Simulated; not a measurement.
{"formula": "Sr2InGa", "space_group": "P2_1/m", "property": "relaxed structure and formation energy", "method": {"name": "r²SCAN", "program": "dft", "known_error": "On alloys and other crystals with few anions or none in our tests, it missed measured formation enthalpies by 0.05 eV per atom and volumes by 1.5% on average. Its competing phases and elements may have used any of our builds. Put on one zero, their energies agreed within 0.13 meV per atom in nine of ten, but about one magnetic run in fifty ended in another state."}, "notes": ["The hull is built from a list of measured and predicted phases of these elements, in the same method. Most of those were relaxed by a learned potential and then loosely by DFT, which in a few left the potential's cell as it was.", "A label such as Sr1 counts that element's sites, in the structure's order.", "The formation energy is relative to fcc Sr (ferromagnetic in r²SCAN, unlike the real metal; the moments lower that metal by about 8 meV per Sr atom), tetragonal In and α-Ga.", "Our list of phases has no other structure of this formula, so none was compared."], "caution": "Some of these results are doubtful; see the notes after them.", "values": {"formation_energy_eV_per_atom": -0.511, "energy_above_hull_meV_per_atom": 22, "cohesive_energy_eV_per_atom": 2.72, "band_gap_eV": 0.0, "states_at_fermi_level_per_eV_per_atom": 0.14, "unenhanced_sommerfeld_coefficient_mJ_per_K2_per_mol_of_atoms": 0.34, "density_g_per_cm3": 4.48, "volume_Å3_per_atom": 33.36, "magnetic_order": "ferrimagnetic", "kind_of_order_is_decided_in_this_method": true, "net_moment_μB_per_formula_unit": 0.01, "dimensions_of_bonding": 3, "is_polar": false, "nearest_neighbours_Å": {"In–Ga": 2.9, "Sr–Ga": 3.35}, "neighbours": {"Sr1": "4 Ga (2 at 3.35, 1 at 3.51 and 1 at 3.63 Å), 3 In (2 at 3.42 and 1 at 3.45 Å) and 7 Sr at 4.15 to 4.40 Å", "Sr2": "3 Ga (2 at 3.37 and 1 at 3.51 Å), 4 In (2 at 3.43, 1 at 3.45 and 1 at 3.65 Å) and 7 Sr at 4.22 to 4.40 Å", "In": "2 Ga at 2.90 Å (108° apart) and 7 Sr at 3.42 to 3.65 Å", "Ga": "2 In at 2.90 Å (108° apart) and 7 Sr at 3.35 to 3.63 Å"}, "lowest_mixture_of_other_formulas": [{"formula": "SrIn", "space_group": "Fdd2", "share_of_atoms": 0.5, "formation_energy_eV_per_atom": -0.564, "structure_is_from": "the Materials Project"}, {"formula": "Sr8Ga7", "space_group": "P2_13", "share_of_atoms": 0.417, "formation_energy_eV_per_atom": -0.481, "structure_is_from": "the Materials Project"}, {"formula": "SrGa2", "space_group": "P6/mmm", "share_of_atoms": 0.083, "formation_energy_eV_per_atom": -0.602, "structure_is_from": "the Materials Project"}], "energy_above_that_mixture_meV_per_atom": 22}, "structure": {"cell": {"a": 6.686, "b": 4.707, "c": 9.014, "beta": 109.81}, "sites": [["Sr", "2e", 0.2107, 0.25, 0.4336], ["Sr", "2e", 0.2158, 0.25, 0.9231], ["In", "2e", 0.6363, 0.25, 0.7824], ["Ga", "2e", 0.6341, 0.25, 0.2859]], "relaxed_in": "r²SCAN", "before_relaxation": {"source": "a calculated one from the Alexandria database", "space_group": "P2_1/m", "cell": {"a": 6.696, "b": 4.846, "c": 8.719, "beta": 109.01}, "sites": [["Sr", "2e", 0.2034, 0.25, 0.4314], ["Sr", "2e", 0.2134, 0.25, 0.9234], ["In", "2e", 0.6391, 0.25, 0.7805], ["Ga", "2e", 0.6377, 0.25, 0.2884]]}}, "notes_on_the_results": {"notes": ["DFT reaches this structure both by itself and after a learned potential has taken the relaxation's first steps. No distortion of lower symmetry was looked for, except any that an order of spins or orbitals brings, so the crystal may be unstable against one.", "The states at the Fermi level are averaged over about 0.1 eV. Its bands overlap so little that this average may be what gives it most of them, so they and the Sommerfeld coefficient are only rough.", "DFT often gives a metal weak moments that the real one lacks, so this one's may not be real.", "It has no gap, as the valence and conduction bands overlap, by at least 0.15 eV."]}, "run_times": {"relaxation_and_ground_state": ["The learned potential PET-MAD, first guess at the structure, which DFT may not use (8 atoms): 16 s on 4 vCPUs (AMD EPYC).", "r²SCAN single point, 5 runs (8 atoms): from 9 s (120 k-points, light settings) to 26 s (36 k-points, spin-polarised) on 4 vCPUs (AMD EPYC), summing to 92 s.", "r²SCAN single point, 2 runs (8 atoms, 336 k-points): 12 s and 19 s (spin-polarised) on 16 vCPUs (AMD EPYC).", "r²SCAN relaxation, 3 runs (8 atoms): from 16 s (150 k-points, 8 steps) to 21 s (336 k-points, 6 steps) on 16 vCPUs (AMD EPYC), summing to 57 s.", "r²SCAN relaxation (8 atoms, 60 k-points, 5 steps): 16 s on 4 vCPUs (AMD EPYC).", "r²SCAN single point with band energies, 2 runs (8 atoms, 336 k-points, spin-polarised): 24 s (bands at 28 k-points) and 30 s (bands at 259 k-points) on 16 vCPUs (AMD EPYC).", "Together these used 46 vCPU-minutes."]}}